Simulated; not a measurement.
{"formula": "FePt", "space_group": "P4/mmm", "property": "Bader charges", "method": {"name": "r²SCAN, with Bader's analysis of the density", "program": "our DFT code", "known_error": "In our tests on over 100 crystals, our DFT code's and VASP's mean charges of an element differed by 0.01 e in the median, and by about 0.3 e at most, in perchlorates, where our DFT code's match a calculation with all the electrons."}, "notes": ["A Bader charge is not an oxidation state: in a salt it's usually smaller, and in an alloy it also counts how the atoms share the space.", "Our own script averages the atoms' charges, and gives any maximum of the density on a bond between two like atoms of a non-metal or metalloid to those atoms.", "Electrons between the atoms, as in an electride, count as an atom's unless the density has a maximum there.", "The values leave out spin–orbit coupling.", "The remaining notes are on the crystal's structure and ground state.", "r²SCAN can give a metal moments that are too large, or that the real one lacks, and can choose the wrong order."], "values": {"mean_charges_e": {"Fe": 0.78, "Pt": -0.78}, "mean_basin_volumes_Å3": {"Fe": 10.1, "Pt": 17.7}}, "structure": {"cell": {"a": 2.732, "c": 3.726}, "sites": [["Fe", "1a", 0, 0, 0], ["Pt", "1d", 0.5, 0.5, 0.5]], "relaxed_in": "r²SCAN", "starting_structure": "a measured one from the Crystallography Open Database"}, "ground_state": {"method": "r²SCAN", "program": "our DFT code", "energy_above_hull_meV_per_atom": 0, "magnetic_order": "ferromagnetic"}, "run_times": {"this_property": ["Our DFT code, r²SCAN single point with Bader charges (2 atoms, 7,776 k-points, spin-polarised): 21 s on 4 vCPUs (AMD EPYC)."]}}